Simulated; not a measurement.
{"title": "The resistivity that dilute Cl adds to Al2Ca", "method": "Plane-wave PAW DFT in our DFT code, at 570 eV with a Fermi–Dirac smearing of 0.1 eV. In a small cell of 96 sites, r²SCAN relaxed each defect from one or more shaken starts with no symmetry, and the lowest end was searched for lower electronic and magnetic states in each functional but LAK, which is run without spin, and only where r²SCAN finds no moment. A moment that gains under 0.01 eV is dropped. That form, and up to two within 0.2 eV of it, were then relaxed with their symmetry held in a large cell of 192 sites at the crystal's own lattice, which chose between them. The resistivity is that of a lone defect in the infinite metal, to all orders in the large cell's self-consistent potential (on 3×3×3 k-points), and is averaged over its equivalent sites and orientations. One at.% is one defect for each 100 of the crystal's atoms. PBEsol, RPBE and LAK take the same structure, scaled to their own volume of the crystal. It's the cold, dilute limit, with no phonons, clusters or Kondo effect, and with no spin–orbit coupling unless that is named.", "our tests": "In our r²SCAN tests on about ten symmetric defects in six good metals, a denser mesh or a smearing of 0.04 eV changed the resistivity by at most 2%, and a cell of half the size by at most 4% (or 5% for one very weak scatterer). On 28 impurities' places, about twice as many fresh starts of the same kinds found nothing lower by more than about 0.01 eV, but other kinds of start often did. The functionals' spread is no bound on the error. Every guest between the sites also had a separate search, which began with it in a host atom's place. That found a lower form for about one in twelve, all in compounds, and their records give that form or tell of it. About half of all the guests between the sites also had a wider search in VASP, which led to a form lower than ours for about 4% of them, so some of the rest probably have one too. Where H, B, C, N, O, F, P, S, Cl or Ar stands for a host atom, it was also searched from farther off that site. That found a lower form or pair at about one site in five, as their records say. Other guests had that search only in a few roomy hosts. About 600 of the searched sites also had a wider search in VASP, which led to a still lower form or pair at about 4% of them, so some of the rest probably have one too.", "lab check": "This method passed its lab check on elemental metals. The main method differed from the measured residual resistivities of 67 solutes and vacancies, in 12 elemental metals, by 30% on average, where our limit for passing is 35%. The 6 vacancies were off by a factor of 1.6 on average (5 too high), and the 12 solutes in cobalt by a factor of 1.6 on average (11 too low). The worst was a magnetic solute, too low by a factor of 4.9 in r²SCAN, but within a quarter in three other functionals. The main method differed from 6 less certain values, among them Ru's only two, by a factor of 2.3 on average. We found no measurement for Rh, Ir or a compound.", "host": {"formula": "Al2Ca", "structure": "C15", "space group": "Fd-3m (227)", "a, b and c in r²SCAN, Å": [7.984, 7.984, 7.984]}, "defects": [{"defect": "Cl between the sites", "the added resistivity in the dilute limit, in µΩ·cm per at.%, as a mean over directions": {"r²SCAN": 15.4, "PBEsol": 15.0, "RPBE": 14.3, "LAK": 15.5}, "the methods' range, as % of their mean": 8, "that resistivity from the small cell, in r²SCAN": {"relaxed": 15.4}, "the relaxed defect, in r²SCAN": {"nearest atoms' distances from it, Å (and those of their sites in the perfect crystal)": ["2 Al at 2.28 (1.77)", "1 Ca at 2.47 (1.92)", "2 Ca at 2.77 (2.82)"], "largest move of a host atom, Å": 0.55, "swelling of the crystal at a fixed number of sites, Å³, from the stress": 30.2, "Bader charge, e": -1.18, "host atoms' median Bader charges, e": {"Ca": 1.27, "Al": -0.64}}, "search": {"starts": 4, "of which ended in this form": 4}}, {"defect": "Cl on the Ca site", "the added resistivity in the dilute limit, in µΩ·cm per at.%, as a mean over directions": {"r²SCAN": 16.9, "PBEsol": 16.4, "RPBE": 15.7, "LAK": 17.6}, "the methods' range, as % of their mean": 11, "that resistivity from the small cell, in r²SCAN": {"relaxed": 18.4, "with the host's atoms left on their sites": 11.2}, "the relaxed defect, in r²SCAN": {"nearest atoms' distances from it, Å (and those of their sites in the perfect crystal)": ["4 Ca at 3.07 (3.46)", "12 Al at 3.45 (3.31)"], "largest move of a host atom, Å": 0.39, "swelling of the crystal at a fixed number of sites, Å³, from the stress": 6.6, "Bader charge, e": -0.88, "host atoms' median Bader charges, e": {"Ca": 1.27, "Al": -0.64}}, "search": {"starts": 2, "of which ended in this form": 2}}, {"defect": "Cl bound to a vacancy on the Al site", "the added resistivity in the dilute limit, in µΩ·cm per at.%, as a mean over directions": {"r²SCAN": 19.7, "PBEsol": 18.7, "RPBE": 18.4, "LAK": 19.9}, "the methods' range, as % of their mean": 8, "that resistivity from the small cell, in r²SCAN": {"relaxed": 19.7, "with the host's atoms left on their sites": 19.0}, "the relaxed defect, in r²SCAN": {"nearest atoms' distances from it, Å (and those of their sites in the perfect crystal)": ["1 Al at 2.54 (2.30)", "1 Ca at 2.67 (2.51)", "2 Ca at 2.92 (2.96)", "2 Al at 3.04 (2.82)"], "largest move of a host atom, Å": 0.25, "distance from the site's middle, Å": 0.86, "swelling of the crystal at a fixed number of sites, Å³, from the stress": 13.2, "Bader charge, e": -1.0, "host atoms' median Bader charges, e": {"Ca": 1.27, "Al": -0.64}}, "search": {"starts": 2, "of which ended in this form": 2}}], "where it sits": {"about": "Each place's energy over the lowest one's, in eV, with any host atom that it replaces returned to the crystal. Vibrations are left out, and this doesn't say how much dissolves. The energies depend on the host's chemical potentials, and are given at the two outer bounds, where one of its own point defects costs nothing. A compound that forms a second phase first can stop an eV or more short of either. A functional is left out if those defects lack it, or if in it they would form by themselves. A place that is lowest at both bounds is lowest at any composition, and otherwise these don't settle it.", "at the bound that is rich in Al": {"between the sites": {"r²SCAN": 1.34, "PBEsol": 1.08, "RPBE": 1.32}, "on the Ca site": {"r²SCAN": 0.0, "PBEsol": 0.0, "RPBE": 0.0}, "bound to a vacancy on the Al site": {"r²SCAN": 0.73, "PBEsol": 0.56, "RPBE": 0.68}}, "at the bound that is rich in Ca": {"between the sites": {"r²SCAN": 1.75, "PBEsol": 1.53, "RPBE": 1.62}, "on the Ca site": {"r²SCAN": 2.68, "PBEsol": 2.46, "RPBE": 2.26}, "bound to a vacancy on the Al site": {"r²SCAN": 0.0, "PBEsol": 0.0, "RPBE": 0.0}}, "halfway between those": {"between the sites": {"r²SCAN": 1.18, "PBEsol": 1.02, "RPBE": 1.13}, "on the Ca site": {"r²SCAN": 0.97, "PBEsol": 0.95, "RPBE": 0.79}, "bound to a vacancy on the Al site": {"r²SCAN": 0.0, "PBEsol": 0.0, "RPBE": 0.0}}}, "series": ["The resistivity of Cl between the sites in conductors for wiring", "The resistivity of foreign atoms between the sites of Al2Ca", "The resistivity of Cl in place of an atom in conductors for wiring", "The resistivity of foreign atoms on the Ca site of Al2Ca", "The resistivity of foreign atoms on the Al site of Al2Ca"], "structures, in r²SCAN": {"crystal": {"primitive vectors, Å": [[0.0, 3.9919, 3.9919], [3.9919, 0.0, 3.9919], [3.9919, 3.9919, 0.0]], "atoms, Å": ["Ca 0 0 0", "Ca 1.9959 1.9959 1.9959", "Al 4.9898 4.9898 4.9898", "Al 4.9898 2.9939 2.9939", "Al 2.9939 4.9898 2.9939", "Al 2.9939 2.9939 4.9898"], "supercell, in primitive vectors": [[-2, 2, -2], [2, -2, -2], [-2, -2, 2]]}, "Cl between the sites": {"place in the crystal, Å": [1.996, 1.996, 0.075], "nearest atoms, from there": ["Cl 0 0 0", "Al 1.274 -1.274 -1.403", "Al -1.274 1.274 -1.403", "Ca 0 0 2.473", "Ca 1.956 1.956 -0.065", "Ca -1.956 -1.956 -0.065", "Al 3.061 -1.082 0.958", "Al 1.082 -3.061 0.958", "Al -1.082 3.061 0.958", "Al -3.061 1.082 0.958", "Al -1.006 -1.006 -3.119", "Al 1.006 1.006 -3.119", "Al -0.991 -2.995 2.94", "Al -2.995 -0.991 2.94", "Al 2.995 0.991 2.94", "Al 0.991 2.995 2.94", "Al 3.1 -3.1 -1.058", "Al -3.1 3.1 -1.058", "Ca -0.007 4.034 -2.088", "Ca 0.007 -4.034 -2.088", "Ca -4.034 0.007 -2.088", "Ca 4.034 -0.007 -2.088", "Ca -2.044 2.044 3.95", "Ca 2.044 -2.044 3.95", "Ca -2.032 2.032 -4.168", "Ca 2.032 -2.032 -4.168"]}, "Cl on the Ca site": {"place in the crystal, Å": [0.0, 0.0, 0.0], "nearest atoms, from there": ["Cl 0 0 0", "Ca 1.77 -1.77 -1.77", "Ca -1.77 1.77 -1.77", "Ca -1.77 -1.77 1.77", "Ca 1.77 1.77 1.77", "Al 1.091 1.091 -3.089", "Al -1.091 -1.091 -3.089", "Al 1.091 -3.089 1.091", "Al -1.091 -3.089 -1.091", "Al 3.089 1.091 -1.091", "Al 3.089 -1.091 1.091", "Al -3.089 1.091 1.091", "Al -3.089 -1.091 -1.091", "Al 1.091 3.089 -1.091", "Al -1.091 3.089 1.091", "Al 1.091 -1.091 3.089", "Al -1.091 1.091 3.089"]}, "Cl bound to a vacancy on the Al site": {"place in the crystal, Å": [4.99, 4.99, 4.99], "nearest atoms, from there": ["Cl -0.429 0.613 -0.429", "Al 2.059 0.073 2.059", "Al -0.086 -2.136 -2.106", "Al -2.106 -2.136 -0.086", "Al 0.123 2.141 2.146", "Al 2.146 2.141 0.123", "Al -2.147 -0.133 -2.147", "Ca -2.966 0.99 0.96", "Ca 0.96 0.99 -2.966", "Ca 3.014 -1 -0.985", "Ca -0.985 -1 3.014", "Ca 0.992 -3.022 0.992", "Ca -1.011 3.15 -1.011", "Al -1.986 1.994 3.974", "Al 3.974 1.994 -1.986", "Al -3.98 -1.99 1.987", "Al 1.987 -1.99 -3.98", "Al -1.973 3.992 1.993", "Al 1.993 3.992 -1.973", "Al -2.008 1.973 -3.986", "Al -3.986 1.973 -2.008", "Al 3.988 -2 1.995", "Al 1.995 -2 3.988", "Al -1.996 -3.997 2.007", "Al 2.007 -3.997 -1.996"]}}, "run_times": ["r²SCAN relaxation of the perfect crystal in our DFT code (6 atoms): 15 s on 8 vCPUs (AMD EPYC).", "r²SCAN relaxations from several starts, without symmetry, in our DFT code, 3 runs (96 to 97 atoms): 760 to 2,405 s each on 16 vCPUs (AMD EPYC 9755, Intel Xeon, Intel Xeon 6975P-C).", "r²SCAN search for lower electronic states in our DFT code, 3 runs (96 to 97 atoms): 493 to 700 s each on 16 vCPUs (AMD EPYC 9755, Intel Xeon, Intel Xeon Platinum 8488C).", "PBEsol stresses of the perfect crystal, for its volume, in our DFT code (6 atoms): 22 s on 8 vCPUs (Intel Xeon).", "PBEsol search for lower electronic states in our DFT code, 3 runs (96 to 97 atoms): 134 to 1,191 s each on 16 vCPUs (AMD EPYC 9755, Intel Xeon, Intel Xeon 6975P-C).", "RPBE stresses of the perfect crystal, for its volume, in our DFT code (6 atoms): 20 s on 8 vCPUs (Intel Xeon).", "RPBE search for lower electronic states in our DFT code, 3 runs (96 to 97 atoms): 163 to 597 s each on 16 vCPUs (AMD EPYC, Intel Xeon, Intel Xeon 6975P-C).", "r²SCAN relaxation in our DFT code, 3 runs (192 to 193 atoms): 221 to 734 s each on 16 vCPUs (AMD EPYC 9755, Intel Xeon 6975P-C).", "r²SCAN residual resistivity in our DFT code, 8 runs (96 to 193 atoms): 93 to 443 s each on 16 vCPUs (AMD EPYC, AMD EPYC 9755, AMD EPYC 9R45, Intel Xeon, Intel Xeon 6975P-C).", "PBEsol residual resistivity in our DFT code, 3 runs (192 to 193 atoms): 325 to 605 s each on 16 vCPUs (AMD EPYC 9755, Intel Xeon, Intel Xeon 6975P-C).", "RPBE residual resistivity in our DFT code, 3 runs (192 to 193 atoms): 418 to 904 s each on 16 vCPUs (AMD EPYC 9755, Intel Xeon).", "LAK stresses of the perfect crystal, for its volume, in our DFT code (6 atoms): 15 s on 8 vCPUs (Intel Xeon).", "LAK residual resistivity in our DFT code, 3 runs (192 to 193 atoms): 387 to 584 s each on 16 vCPUs (AMD EPYC, Intel Xeon 6975P-C).", "r²SCAN single point on the perfect supercell in our DFT code, 2 runs (96 to 192 atoms): 16 to 31 s each on 16 vCPUs (AMD EPYC).", "PBEsol single point on the perfect supercell in our DFT code (192 atoms): 23 s on 16 vCPUs (AMD EPYC).", "RPBE single point on the perfect supercell in our DFT code (192 atoms): 28 s on 16 vCPUs (AMD EPYC).", "r²SCAN stresses of the perfect crystal, for its volume, in our DFT code (6 atoms): 16 s on 8 vCPUs (Intel Xeon)."]}